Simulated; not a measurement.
{"material": "amorphous SiO₂/largely crystalline HfO₂ with an oxide layer of 75% Ge and 25% Dy", "family": "dipole layers between amorphous silica and largely crystalline hafnia", "design": {"dopant": "Dy", "codopant": "Ge", "share": 75}, "added_cations_1e14_per_cm2": {"Dy": 1.81, "Ge": 5.44}, "method": "Learned potentials made this structure. NEP89 quenched the two films, and PET-MAD relaxed them, and then, with every mass set to 25 u, melted the middle of the stack at 5000 K, held it at 3200 K for 4.5 ps, cooled it to 1400 K in 9 ps and then to 100 K, and relaxed it. r²SCAN in our DFT code at 500 eV (PAW, Γ point, dipole correction) then relaxed it for up to 12 steps, towards 0.12 eV/Å. Atoms tagged 0 stayed where the potentials put them, and those tagged 2 moved as one body. The undoped stacks' and crystalline oxides' values were calculated beforehand in our DFT code, with the same PAW files. A threshold shift is the vacuum step of a blank, which is the same stack with a layer of HfO₂, less this stack's. The learned potential is poor for open 4f shells, so it melted Y in place of Dy, and only the DFT relaxation tells the two apart. There Dy is trivalent, with its 4f electrons held in the core, so their levels are left out of the gap.", "check_against_measurements": "This method missed its check: for six elements, differences between mean shifts were 0.32 V off, where 0.25 was allowed and predicting no change gives 0.44. That supports a large change's direction, and not its size. The other quantities are unchecked. Measured with Dy alone, in other stacks: about −0.25 V from a 1 nm cap, of which an unknown share reached the interface (Van Elshocht et al., Journal of Vacuum Science and Technology B 27, 209, 2009). No measured shift was compared for Ge.", "limits": "There is no silicon channel, gate metal or fixed charge, and the layer was put at the interface by hand. The potentials have no explicit long-range electrostatics. PET-MAD's energies favour large dipoles more than r²SCAN's do, so it probably exaggerates differences between layers. The slab's free faces can set its gap. The melt's height is fixed by an assumed volume for each oxide, which the added thickness mostly repeats.", "note": "This is one small glass. Its step scatters from glass to glass by 0.6 to 1.2 V, depending on the layer, so only the mean of many is a prediction. A state's shares are as our DFT code divides it among the atoms, and another division would give other shares.", "caution": "Some of these results are doubtful; see the notes after them.", "zero_of_the_shifts": "The blank only adds HfO₂ to HfO₂, which should shift nothing, yet its vacuum step lies 0.26 ± 0.05 V from that of the stack with no layer, for an unknown cause. So the zero of these shifts is unsure by about that much, and those from the blank were mostly more negative than the measured ones. This layer's mean shift is negative from the blank and positive from the stack with no layer, so the calculation doesn't show which way it moves a threshold.", "threshold_shift_of_all_cells_V": {"mean": -0.14, "standard_error": 0.072, "cells": 127, "mean_from_the_stack_with_no_layer": 0.128}, "r2SCAN": {"vacuum_step_hafnia_less_silica_eV": -2.421, "slab_gap_eV": 4.285, "highest_filled_state_shares": {"O": 0.96, "Si": 0.04, "Hf": 0.0, "Ge": 0.0, "Dy": 0.0}, "lowest_empty_state_shares": {"O": 0.39, "Si": 0.0, "Hf": 0.61, "Ge": 0.0, "Dy": 0.0}, "threshold_shift_V": 0.776, "largest_force_left_eV_per_angstrom": 0.094, "dopants": {"Dy": {"effective_coordination_number": 5.53, "oxygen_bond_angstrom": 2.294, "share_of_its_oxygens_on_Si": 0.0, "share_of_its_oxygens_on_Hf": 0.82}, "Ge": {"effective_coordination_number": 3.99, "oxygen_bond_angstrom": 1.752, "share_of_its_oxygens_on_Si": 0.26, "share_of_its_oxygens_on_Hf": 0.42}}, "Si_O_Si_bridges": 45, "oxygens_on_one_Si": 6, "O_O_bonds": 0}, "structure_from_the_learned_potentials": {"cell_angstrom": [10.5, 10.5, 29.0], "elements": "O Si Si O O Si Si O O Si O O Si O O O O O Si O O O O O O O O O Si O O Si O O O Si Si O O O Si O O O Si O O Si O O Si Si Si O Si O O O O Si O O Si Si Si O Si Si O O O O O O Hf O Hf Hf O O O O Hf Hf O Hf O O O O O O Hf Hf O O Hf Hf O O Hf O O Hf Hf O O O O Hf Hf O O Hf O O Hf O O O O O Hf O O Hf O Hf O Hf O O O O Hf O O O Hf O O O O Hf O Ge O O O Ge Dy O O O O O O O O Ge O Ge Dy Ge O Ge O", "tags": "01110100000101101000111101010101000000001111011110100011100101011101100111221122212122111222121122112212222111121121112212121211122222121122112111111111111111111111111", "positions_angstrom": [[0.079, 10.281, 7.578], [6.703, 0.89, 12.14], [7.488, 5.927, 10.38], [1.031, 3.694, 9.703], [1.404, 2.57, 7.375], [6.915, 3.332, 9.028], [5.028, 10.358, 6.943], [2.867, 2.865, 5.264], [10.083, 4.404, 7.598], [9.795, 4.608, 5.987], [2.537, 8.238, 8.347], [8.264, 2.824, 9.819], [1.362, 2.436, 5.753], [8.971, 8.721, 11.92], [3.973, 0.627, 10.42], [9.0, 10.304, 5.419], [7.467, 5.077, 11.78], [5.268, 10.115, 8.522], [1.043, 3.939, 8.174], [8.203, 4.44, 5.636], [8.489, 9.324, 9.273], [8.832, 6.794, 10.077], [9.4, 4.119, 13.365], [0.284, 8.688, 9.999], [4.459, 1.349, 6.639], [8.237, 1.349, 11.859], [0.972, 0.906, 5.363], [4.296, 8.434, 10.405], [0.024, 10.211, 5.941], [1.678, 4.769, 11.944], [4.045, 9.175, 6.41], [4.472, 2.134, 10.778], [6.815, 3.069, 7.419], [0.403, 8.743, 5.42], [2.076, 5.134, 7.78], [9.358, 0.05, 8.631], [3.682, 5.298, 8.002], [0.218, 3.483, 5.226], [10.279, 6.094, 5.537], [7.656, 1.917, 5.3], [4.759, 6.858, 10.537], [10.38, 6.607, 12.236], [6.343, 7.055, 10.31], [3.036, 2.811, 11.152], [0.621, 7.326, 6.16], [4.108, 5.698, 9.549], [5.529, 2.045, 12.022], [4.978, 9.89, 10.107], [6.26, 10.186, 11.109], [2.228, 7.192, 5.949], [9.493, 7.673, 13.062], [4.264, 2.882, 6.111], [7.805, 0.562, 6.165], [8.265, 0.832, 7.71], [9.285, 1.996, 10.814], [5.474, 2.787, 9.636], [7.082, 4.93, 9.181], [6.435, 10.212, 6.16], [4.238, 3.925, 7.368], [1.395, 6.33, 11.776], [4.31, 6.599, 7.248], [1.586, 6.618, 10.178], [3.308, 7.849, 6.958], [1.494, 3.367, 11.195], [1.167, 7.72, 9.044], [9.968, 0.927, 9.817], [7.058, 3.302, 5.848], [9.216, 8.358, 10.346], [2.305, 7.182, 12.823], [5.545, 3.432, 5.231], [0.199, 7.421, 7.744], [6.714, 0.632, 13.729], [1.377, 4.086, 19.255], [4.691, 7.856, 14.526], [4.159, 3.796, 22.248], [0.277, 3.799, 23.722], [5.556, 5.622, 19.368], [8.211, 7.393, 18.444], [5.574, 5.551, 21.765], [3.045, 5.546, 21.96], [2.719, 0.295, 23.771], [4.324, 2.556, 14.882], [6.823, 2.045, 23.348], [7.814, 4.454, 16.836], [8.296, 5.546, 21.96], [6.824, 9.044, 23.348], [10.391, 8.281, 14.241], [4.544, 0.221, 19.958], [4.414, 3.866, 20.102], [7.968, 7.294, 23.772], [5.528, 3.799, 23.72], [5.572, 2.049, 21.763], [10.488, 5.454, 19.658], [1.574, 9.044, 23.35], [1.556, 3.635, 14.158], [6.675, 3.951, 18.819], [1.573, 5.545, 23.351], [4.16, 7.296, 22.249], [4.231, 7.411, 19.999], [4.561, 2.065, 18.005], [1.573, 2.045, 23.348], [0.278, 0.299, 23.722], [1.228, 7.714, 16.728], [9.411, 3.796, 22.248], [9.41, 7.298, 22.248], [0.277, 7.3, 23.724], [0.323, 2.05, 21.765], [4.305, 8.869, 17.752], [10.074, 0.322, 20.164], [2.742, 7.476, 18.105], [3.118, 3.629, 18.442], [3.046, 9.045, 21.96], [2.078, 9.412, 18.871], [6.051, 1.671, 15.256], [7.969, 0.295, 23.771], [9.558, 3.678, 20.169], [5.852, 2.214, 19.595], [2.218, 1.734, 19.092], [2.718, 7.293, 23.773], [3.045, 2.048, 21.959], [2.51, 3.729, 16.622], [8.295, 9.046, 21.96], [0.338, 8.941, 19.71], [2.719, 3.795, 23.774], [9.087, 5.553, 18.228], [9.409, 0.297, 22.247], [8.219, 6.88, 13.692], [0.301, 2.14, 19.612], [6.776, 7.176, 19.912], [4.159, 0.297, 22.247], [5.527, 0.3, 23.721], [0.324, 5.55, 21.766], [8.296, 2.047, 21.958], [5.527, 7.299, 23.724], [3.334, 0.343, 18.111], [0.324, 9.049, 21.764], [0.134, 2.536, 11.629], [7.25, 0.946, 19.36], [6.824, 5.545, 23.35], [5.574, 9.049, 21.765], [1.388, 6.991, 19.444], [10.163, 1.656, 17.738], [7.969, 3.795, 23.773], [5.545, 8.905, 19.627], [10.318, 1.81, 14.921], [3.85, 6.719, 13.54], [9.474, 9.024, 18.34], [9.511, 7.29, 20.17], [2.166, 0.624, 16.496], [7.985, 5.145, 13.467], [8.136, 0.312, 17.563], [9.676, 4.321, 16.082], [8.595, 7.697, 16.342], [7.397, 2.452, 16.536], [6.157, 0.006, 16.246], [7.089, 4.66, 14.897], [3.769, 5.341, 14.623], [9.967, 10.07, 16.112], [6.89, 8.971, 18.133], [3.084, 3.786, 14.99], [6.591, 6.223, 17.471], [10.228, 8.313, 15.988], [6.067, 8.26, 16.084], [0.488, 0.991, 16.292], [3.82, 5.65, 18.172], [10.385, 3.547, 14.692], [4.635, 6.261, 12.039]]}, "structure_after_r2SCAN": {"cell_angstrom": [10.5, 10.5, 29.0], "elements": "O Si Si O O Si Si O O Si O O Si O O O O O Si O O O O O O O O O Si O O Si O O O Si Si O O O Si O O O Si O O Si O O Si Si Si O Si O O O O Si O O Si Si Si O Si Si O O O O O O Hf O Hf Hf O O O O Hf Hf O Hf O O O O O O Hf Hf O O Hf Hf O O Hf O O Hf Hf O O O O Hf Hf O O Hf O O Hf O O O O O Hf O O Hf O Hf O Hf O O O O Hf O O O Hf O O O O Hf O Ge O O O Ge Dy O O O O O O O O Ge O Ge Dy Ge O Ge O", "tags": "01110100000101101000111101010101000000001111011110100011100101011101100111221122212122111222121122112212222111121121112212121211122222121122112111111111111111111111111", "positions_angstrom": [[0.079, 10.281, 7.578], [6.644, 0.846, 12.139], [7.378, 5.954, 10.307], [1.03, 3.653, 9.697], [1.404, 2.57, 7.375], [6.864, 3.347, 9.023], [5.028, 10.358, 6.943], [2.867, 2.865, 5.264], [10.083, 4.404, 7.598], [9.795, 4.608, 5.987], [2.537, 8.238, 8.347], [8.198, 2.844, 9.839], [1.362, 2.436, 5.753], [8.935, 8.72, 11.892], [3.928, 0.64, 10.398], [9.0, 10.304, 5.419], [7.234, 5.067, 11.675], [5.268, 10.115, 8.522], [1.043, 3.939, 8.174], [8.203, 4.44, 5.636], [8.477, 9.321, 9.247], [8.749, 6.796, 10.067], [8.99, 4.025, 13.32], [0.262, 8.684, 9.996], [4.459, 1.349, 6.639], [8.166, 1.324, 11.864], [0.972, 0.906, 5.363], [4.206, 8.456, 10.415], [0.024, 10.211, 5.941], [1.614, 4.752, 11.944], [4.045, 9.175, 6.41], [4.422, 2.137, 10.792], [6.815, 3.069, 7.419], [0.403, 8.743, 5.42], [2.076, 5.134, 7.78], [9.358, 0.05, 8.631], [3.682, 5.298, 8.002], [0.218, 3.483, 5.226], [10.279, 6.094, 5.537], [7.656, 1.917, 5.3], [4.676, 6.882, 10.537], [10.233, 6.528, 12.246], [6.249, 7.094, 10.256], [2.983, 2.788, 11.219], [0.621, 7.326, 6.16], [4.048, 5.704, 9.56], [5.473, 2.018, 12.047], [4.919, 9.892, 10.09], [6.201, 10.165, 11.094], [2.228, 7.192, 5.949], [9.324, 7.614, 13.028], [4.264, 2.882, 6.111], [7.805, 0.562, 6.165], [8.265, 0.832, 7.71], [9.208, 1.998, 10.824], [5.428, 2.807, 9.661], [7.019, 4.954, 9.103], [6.435, 10.212, 6.16], [4.238, 3.925, 7.368], [1.24, 6.291, 11.735], [4.31, 6.599, 7.248], [1.467, 6.568, 10.144], [3.308, 7.849, 6.958], [1.435, 3.344, 11.204], [1.152, 7.724, 9.034], [9.917, 0.934, 9.837], [7.058, 3.302, 5.848], [9.184, 8.35, 10.321], [2.14, 7.183, 12.745], [5.545, 3.432, 5.231], [0.199, 7.421, 7.744], [6.58, 0.53, 13.718], [0.718, 3.977, 19.072], [4.325, 7.732, 14.55], [3.551, 3.683, 22.237], [-0.33, 3.686, 23.711], [4.967, 5.506, 19.334], [7.628, 7.298, 18.447], [4.967, 5.438, 21.754], [2.437, 5.433, 21.949], [2.111, 0.182, 23.76], [3.868, 2.38, 14.737], [6.215, 1.932, 23.337], [7.307, 4.412, 16.708], [7.688, 5.434, 21.949], [6.216, 8.932, 23.337], [10.102, 8.157, 14.318], [3.971, 0.12, 19.972], [3.794, 3.76, 20.086], [7.36, 7.182, 23.761], [4.92, 3.686, 23.709], [4.964, 1.936, 21.752], [9.894, 5.34, 19.632], [0.966, 8.931, 23.339], [1.119, 3.629, 14.128], [6.052, 3.862, 18.799], [0.966, 5.432, 23.34], [3.553, 7.184, 22.238], [3.619, 7.302, 20.007], [3.961, 1.936, 18.011], [0.966, 1.932, 23.337], [-0.33, 0.186, 23.71], [0.649, 7.62, 16.819], [8.803, 3.683, 22.237], [8.802, 7.185, 22.237], [-0.331, 7.188, 23.713], [-0.285, 1.937, 21.754], [3.747, 8.779, 17.782], [9.453, 0.205, 20.137], [2.173, 7.375, 18.165], [2.527, 3.522, 18.402], [2.438, 8.932, 21.949], [1.516, 9.306, 18.936], [5.616, 1.521, 15.12], [7.361, 0.182, 23.76], [8.972, 3.576, 20.165], [5.245, 2.124, 19.584], [1.615, 1.636, 19.102], [2.111, 7.18, 23.762], [2.437, 1.935, 21.948], [2.145, 3.607, 16.532], [7.688, 8.934, 21.949], [-0.25, 8.829, 19.7], [2.112, 3.682, 23.763], [8.509, 5.464, 18.191], [8.802, 0.184, 22.236], [7.98, 6.874, 13.549], [-0.302, 2.026, 19.582], [6.17, 7.066, 19.899], [3.551, 0.184, 22.236], [4.919, 0.188, 23.71], [-0.283, 5.438, 21.755], [7.688, 1.934, 21.947], [4.919, 7.186, 23.713], [2.742, 0.236, 18.129], [-0.284, 8.936, 21.753], [0.044, 2.563, 11.637], [6.705, 0.952, 19.312], [6.216, 5.432, 23.339], [4.966, 8.936, 21.754], [0.795, 6.879, 19.482], [9.593, 1.54, 17.703], [7.362, 3.682, 23.762], [4.941, 8.793, 19.618], [9.88, 1.739, 14.863], [3.615, 6.599, 13.483], [8.941, 8.896, 18.274], [8.899, 7.19, 20.153], [1.581, 0.481, 16.52], [7.659, 5.161, 13.372], [7.575, 0.225, 17.542], [9.194, 4.218, 16.05], [8.023, 7.606, 16.311], [6.848, 2.43, 16.402], [5.697, -0.097, 16.184], [6.705, 4.798, 14.806], [3.483, 5.159, 14.476], [9.363, 9.985, 16.058], [6.35, 8.925, 18.194], [2.692, 3.667, 14.887], [6.021, 6.163, 17.452], [9.681, 8.226, 16.02], [5.629, 8.154, 16.101], [-0.079, 0.875, 16.252], [3.227, 5.547, 18.173], [9.958, 3.478, 14.661], [4.554, 6.286, 12.042]]}, "notes_on_the_results": {"known_limit": "Where our DFT code holds a lanthanide's 4f shell in the core, it uses pslibrary's PAW files with an added f projector. That projector was set by agreement with VASP, so a repeat in VASP isn't wholly independent. "}, "run_times": ["melt and quench of 2 cells with the learned potential PET-MAD, 64 runs (167 atoms): 2,056 to 4,812 s each on 4 vCPUs (AMD EPYC, Intel Xeon).", "r²SCAN relaxation in our DFT code, 127 runs (167 atoms): 103 to 2,742 s each on 16 vCPUs (AMD EPYC, Intel Xeon).", "HSE06 single point in our DFT code, 4 runs (167 atoms): 572 to 2,752 s each on 16 vCPUs (AMD EPYC, Intel Xeon)."]}